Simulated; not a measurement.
{"formula": "LaCoAl", "space_group": "Pbcm", "property": "electric field gradients and quadrupole couplings", "method": {"name": "r²SCAN", "program": "dft", "known_error": "In our tests on 74 crystals, none a known magnet or with a U, 83 quadrupole couplings lay typically 10% from the measured ones, but small ones can be far off, and in four salts with nearly degenerate d orbitals Fe's Mössbauer splittings were mostly 1.6 to 3 times too large."}, "notes": ["The gradients are for atoms at rest. Vzz is the tensor's principal value of largest size. A coupling is the size of eQVzz/h, for the isotope's tabulated quadrupole moment Q (Stone, IAEA, INDC(NDS)-0833, 2021).", "The remaining notes are on the crystal's structure and ground state.", "r²SCAN puts the magnetic metals Cr, Fe and Co too low in energy beside many of their compounds, so one that has been made can seem unstable, most of all where that element is among its competing phases.", "r²SCAN can give a metal moments that are too large, or that the real one lacks, and can choose the wrong order."], "caution": "Some of these results are doubtful; see the notes after them.", "values": {"sites": {"La": {"Vzz_1e21_V_per_m2": -12.3, "asymmetry": 0.47, "isotope": "139La", "quadrupole_coupling_size_MHz": 61.3, "highest_NQR_line_MHz": 12.8}, "Co": {"Vzz_1e21_V_per_m2": 3.15, "asymmetry": 0.27, "isotope": "59Co", "quadrupole_coupling_size_MHz": 32.0, "highest_NQR_line_MHz": 6.8}, "Al": {"Vzz_1e21_V_per_m2": -2.23, "asymmetry": 0.17, "Vzz_axis": "at 17° to its shortest bond (to Co)", "isotope": "27Al", "quadrupole_coupling_size_MHz": 7.91, "highest_NQR_line_MHz": 2.36}}}, "structure": {"cell": {"a": 5.738, "b": 7.676, "c": 5.444}, "sites": [["La", "4d", 0.1478, 0.0889, 0.25], ["Co", "4d", 0.3637, 0.4791, 0.25], ["Al", "4c", 0.5982, 0.25, 0]], "relaxed_in": "r²SCAN", "starting_structure": "a calculated one from the Alexandria database"}, "ground_state": {"method": "r²SCAN", "program": "dft", "energy_above_hull_meV_per_atom": 107, "magnetic_order": "antiferromagnetic"}, "notes_on_the_results": {"notes": ["By Löwdin's projections, Al's p orbital along the axis of Vzz holds 0.87 electrons, and the two across it 0.76 each on average. These counts move charge from anions to cations, so they compare only between sites with like neighbours, and to about 0.03 electron. In our tests an imbalance of under 0.2 electron followed the gradient poorly.", "At La and Co, a coarser mesh of k-points may change the gradient by up to a quarter, or by 0.04 × 10²¹ V/m² where it is small.", "The gradients are those of the magnetic state, whose order, uneven filling of the orbitals or slight distortion can give a site a gradient or an asymmetry that the structure's symmetry forbids. Where it makes a site's atoms differ, the largest is given. Vzz runs from −2.23 to −2.15 at Al. An NQR line leaves out the hyperfine field of that order, which would split it.", "The remaining notes are on the crystal's structure and ground state.", "Another structure of this formula, one built by analogy with a form of CeCoAl, in space group C2/m, lies 55 meV per atom below the crystal.", "In its magnetic order, a distortion shifts atoms by up to 0.01 Å, which is averaged out in the structure that is given."]}, "run_times": {"this_property": ["r²SCAN single point with electric field gradients, 2 runs (24 atoms, spin-polarised): 93 s (196 k-points) and 2.7 min (384 k-points) on 16 vCPUs (Intel Xeon).", "r²SCAN single point (24 atoms, 210 k-points, spin-polarised): 2.2 min on 16 vCPUs (Intel Xeon).", "Together these used 1.7 vCPU-hours."]}}